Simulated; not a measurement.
{"formula": "HgFe2Cl6", "space_group": "P2_1/c", "property": "magnetic ground state among collinear orders", "method": {"name": "r²SCAN+U+rVV10 (U = 2.5 eV on Fe)", "program": "dft", "known_error": "On oxides and halides with a U in our tests, it told rightly whether a magnet has a net moment or is an antiferromagnet in 158 of 184, missed measured ordered moments by 0.3 μB on average, and gave an order to 10 of 11 that really have none. Its competing phases and elements may have used any of our builds. Put on one zero, their energies agreed within 0.13 meV per atom in nine of ten, but about one magnetic run in fifty ended in another state."}, "notes": ["The moments are spins alone, and a site's is that within a sphere whose radius is about 0.4 of its atom's shortest bond.", "A label such as Fe1 counts that element's sites, in the structure's order.", "The values with spin–orbit coupling rest on a further run, with no atom moved and the spins started along c. All the others leave it out.", "In our tests on five chlorides and bromides, the gap in r²SCAN with a U was up to 1.5 eV too narrow.", "With a U, an order of the d orbitals can distort a crystal far more than it really does."], "caution": "Some of these results are doubtful; see the notes after them.", "values": {"magnetic_order": "ferrimagnetic", "kind_of_order_is_decided_in_this_method": true, "net_moment_μB_per_formula_unit": 1.0, "magnetisation_T": 0.048, "site_moments_μB": {"Fe1": 3.92, "Fe2": -3.52, "Cl1": 0.16, "Cl5": 0.09, "Cl2": 0.07, "Cl4": 0.04, "Cl3": 0.08}, "with_spin_orbit": {"sizes_of_spin_moments_μB": {"Fe": {"from": 3.52, "to": 3.92}, "Cl": {"from": 0.03, "to": 0.16}}, "net_spin_moment_μB_per_formula_unit": 1.0}, "without_it_on_the_same_k_points": {"sizes_of_spin_moments_μB": {"Fe": {"from": 3.52, "to": 3.92}, "Cl": {"from": 0.03, "to": 0.16}}, "net_spin_moment_μB_per_formula_unit": 1.0}, "list_of_orders_from_another_structure_or_filling": [{"order": "the ground state's order (spins opposed in all of the Fe–Fe pairs at 3.78 Å, all at 4.52 Å and all at 5.03 Å)", "energy_meV_per_magnetic_atom": -10.9}, {"order": "spins opposed in all of the Fe–Fe pairs at 3.78 Å, all at 4.52 Å and none at 5.03 Å", "energy_meV_per_magnetic_atom": -8.9}, {"order": "spins opposed in none of the Fe–Fe pairs at 3.78 Å, all at 4.52 Å and all at 5.03 Å", "energy_meV_per_magnetic_atom": -5.0}, {"order": "spins opposed in half of the Fe–Fe pairs at 3.78 Å, half at 4.52 Å and half at 5.03 Å", "energy_meV_per_magnetic_atom": -2.8}, {"order": "parallel spins", "energy_meV_per_magnetic_atom": 0}]}, "structure": {"cell": {"a": 6.063, "b": 9.671, "c": 16.785, "beta": 101.3}, "sites": [["Hg", "4e", 0.1569, 0.0851, 0.4952], ["Fe", "4e", 0.2191, 0.0693, 0.1649], ["Fe", "4e", 0.2931, 0.2069, 0.8362], ["Cl", "4e", 0.0139, 0.6555, 0.4405], ["Cl", "4e", 0.0853, 0.6647, 0.6466], ["Cl", "4e", 0.1657, 0.0509, 0.2965], ["Cl", "4e", 0.3523, 0.1934, 0.7027], ["Cl", "4e", 0.4442, 0.523, 0.3678], ["Cl", "4e", 0.4829, 0.2084, 0.4666]], "relaxed_in": "r²SCAN+U+rVV10 (U = 2.5 eV on Fe)", "starting_structure": "a calculated one from the Alexandria database"}, "ground_state": {"method": "r²SCAN+U+rVV10", "program": "dft", "energy_above_hull_meV_per_atom": 123}, "notes_on_the_results": {"notes": ["By their coarse meshes of k-points, the list's energies can be several meV off.", "The runs in the list of orders had another structure, spin state or filling of the orbitals than the ground state, so their energies don't measure the coupling of its spins.", "The crystal's relaxation began in space group C2/c with 18 atoms in the primitive cell, and didn't keep that symmetry.", "Spins are opposed in all of the Fe1–Fe2 pairs at 3.56 Å and in all at 3.99 Å.", "This is the lowest state found from 16 collinear starts. The list's distances and energies, per Fe, are from rougher runs with fewer k-points, on the structure to which parallel spins first relaxed. With the two compared states relaxed and with the full k-points, this state lies 8.9 meV per Fe below parallel spins. The list leaves out further states, from −2.4 up. In the list, the states at −10.9, −8.9, −2.8 and 0 are metals.", "Parallel spins gain 424 meV per Fe by a distortion that changes the crystal's symmetry, to which an opposed order led, and the comparison allows for that.", "The electrons with a U may settle in several states, and this is the lowest that a search found in this cell. The orbitals with a U have less symmetry than the starting structure, and the atoms were free to follow."]}}